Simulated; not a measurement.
{"formula": "Zr3Ag2Al7", "space_group": "R-3m", "property": "electric field gradients and quadrupole couplings", "method": {"name": "r²SCAN", "program": "dft", "known_error": "In our tests on 74 crystals, 83 quadrupole couplings of various elements lay typically 10% from the measured ones, and within 25% four times in five, though small ones can be far off."}, "notes": ["The gradients are for atoms at rest. Vzz is the tensor's principal value of largest size. A coupling is the size of eQVzz/h, for the isotope's tabulated quadrupole moment Q (Stone, IAEA, INDC(NDS)-0833, 2021). A site's number counts its element's sites in the structure's order."], "caution": "Some of these results are doubtful; see the notes after them.", "structure": {"cell": {"a": 5.342, "c": 25.382}, "sites": [["Zr", "3a", 0, 0, 0], ["Zr", "6c", 0, 0, 0.1434], ["Ag", "6c", 0, 0, 0.3345], ["Al", "3b", 0, 0, 0.5], ["Al", "18h", 0.1635, 0.8365, 0.2482]], "relaxed_in": "r²SCAN", "starting_structure": "a calculated one from the Alexandria database"}, "values": {"sites": {"Zr1": {"Vzz_1e21_V_per_m2": -1.28, "asymmetry": 0.0, "isotope": "91Zr", "quadrupole_coupling_size_MHz": 5.45, "highest_NQR_line_MHz": 1.64}, "Zr2": {"Vzz_1e21_V_per_m2": 2.17, "asymmetry": 0.0, "isotope": "91Zr", "quadrupole_coupling_size_MHz": 9.24, "highest_NQR_line_MHz": 2.77}, "Ag": {"Vzz_1e21_V_per_m2": -0.88, "asymmetry": 0.0}, "Al1": {"Vzz_1e21_V_per_m2": 0.13, "asymmetry": 0.0, "Vzz_axis": "along c", "isotope": "27Al", "quadrupole_coupling_size_MHz": 0.463, "highest_NQR_line_MHz": 0.139}, "Al2": {"Vzz_1e21_V_per_m2": 0.37, "asymmetry": 0.32, "Vzz_axis": "at 33° to its shortest bond (to Al)", "isotope": "27Al", "quadrupole_coupling_size_MHz": 1.31, "highest_NQR_line_MHz": 0.385}}}, "ground_state": {"method": "r²SCAN", "program": "dft", "energy_above_hull_meV_per_atom": 81, "magnetic_order": "none"}, "notes_on_the_results": {"notes": ["By Löwdin's projections, Al1's p orbital along the axis of Vzz holds 0.70 electrons, and the two across it 0.82 each on average; Al2's p orbital along the axis of Vzz holds 0.74 electrons, and the two across it 0.88 each on average. These counts move charge from anions to cations, so they compare only between sites with like neighbours, and to about 0.03 electron. In our tests an imbalance of under 0.2 electron followed the gradient poorly.", "At Zr1, Zr2 and Ag, a coarser mesh of k-points may change the gradient by up to a quarter, or by 0.04 × 10²¹ V/m² where it is small."]}, "run_times": {"this_property": ["r²SCAN single point with electric field gradients (12 atoms, 864 k-points): 6 s on 16 vCPUs (AMD EPYC).", "r²SCAN single point with electric field gradients (12 atoms, 500 k-points): 19 s on 4 vCPUs (Intel Xeon).", "r²SCAN single point (12 atoms, 500 k-points): 27 s on 4 vCPUs (Intel Xeon).", "Together these used 4.7 vCPU-minutes."]}}